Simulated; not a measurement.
{"film": "CoAl", "face": "CoAl(110)", "precursor": "CoCp2", "co_reactants": ["Al(C2H5)3"], "abbreviations": {"CpH": "cyclopentadiene, C5H6", "Cp": "cyclopentadienyl, C5H5"}, "about": "A calculated cycle of thermal atomic layer deposition (ALD), in growth on one face of the film itself, so it says nothing of nucleation on another material. Its values are calculated, and use a measurement only where they say so. The precursor and the process may never have been tried, and volatility wasn't calculated. * marks an adsorbed species, (g) a gas and (s) a solid. Formulas show which atoms are joined, and no multiple bonds.", "caveat": "In rev-vdW-DF2's tests of this slab with Cl, CO and an adatom, a finer k-mesh than the energies' moved an energy of adsorption by up to 0.02 eV (0.8%), a wider cell (where the site was the same) by 0.006 eV (0.3%), and more held layers by 0.04 eV (1.9%), where the percentages are of those energies' mean size. The clean slab has no moment in rev-vdW-DF2, but r²SCAN+rVV10 has a magnetic state that is 41 meV an atom lower, which isn't used.", "series": ["Thermal ALD on CoAl(110) with Al(C2H5)3, in which the metal's precursor changes", "Thermal ALD on CoAl(110) from CoCp2, in which the co-reactant changes", "Thermal ALD from CoCp2 and Al(C2H5)3, in which the film or its face changes"], "conditions": "CoCp2 at 10 Pa for 2 s, then Al(C2H5)3 at 100 Pa for 10 s, each followed by 5 s in vacuum. Single Al(C2H5)3 units are in equilibrium with larger molecules, which are taken to land as such units with no barrier.", "method": {"slab": "The slab was cut from the crystal at rev-vdW-DF2's lattice (a = 2.839 Å), and is 6.2 Å thick, with its lowest 50% of atoms held and Al and Co outermost. It's the face that NiAl and RhAl have lowest in rev-vdW-DF2, and its surface energy is 5% above that of CoAl's own lowest, (210), at the middle of the film's range of chemical potentials.", "dft": "Plane-wave PAW DFT in our DFT code. Each adsorbed fragment and each step was calculated alone on a slab about 11 to 14 Å wide. Learned potentials proposed poses and paths, and rev-vdW-DF2 gave the structures and the adsorbates' harmonic vibrations. r²SCAN+rVV10, optB88-vdW and RPBE are single points on those. optB88-vdW is close kin to rev-vdW-DF2, so their agreement shows little. RPBE has no dispersion, and can leave a molecule unbound on those structures, which acts as a false barrier to its landing, so its kinetics means little for bulky precursors. r²SCAN+rVV10 would make this slab a magnet, so for states with a moment it ran without spin, and rev-vdW-DF2's change with spin was added. ", "network": "The steps were listed by rule: the loss of each ligand, the scissions of small fragments, chosen transfers of H and of ligands, and the ways to volatile products. A step outside that list may be faster. A metal complex or silane that any of our cycles doses is taken only in the pose in which it lands, even where a step makes it on the face. Some have a form that is lower by 0.2 to about 2 eV, so such a step can be far too slow. A larger ligand breaks down only by the one or two routes that a rough search with the learned potential PET-MAD found easiest, and takes H in one order. That choice matters: for one Ru precursor, adding other cycles' carbon fragments cut the growth 7 to 600 times, and the precursor's own deposition thousands of times. The co-reactant by itself runs on all this cycle's steps, which depend on the precursor's ligands, so its own deposit, and whether growth counts as self-limited, can differ greatly between cycles on one face.", "rates": "Harmonic transition-state theory, on the adsorbates' own modes less a saddle's lowest, with those under 50 cm⁻¹ raised to that, and ideal gases with their full entropy. There's no tunnelling, and equivalent paths count once. Diffusion and a molecule's landing in its adsorbed state are assumed to have no barrier. An atom joins or leaves a solid, with no barrier, as a bare adatom. On a flat face a lone one usually lies well above the solid, so the last ligand may leave more easily at a real step or island. A metal atom can also do so with one of the face's O, as at a kink, and in a further run with one halogen. Either can give etching, which may or may not be real. Where DFT's layers of a compound film's own elements, or of Al or Zn, gather into islands, atoms also pass straight between those and the solids, which can speed etching as well as growth, though a step's values are a lone adatom's. Other atoms first have to leave theirs.", "simulation": "Our own mean-field rate equations, with 15 sites a nm² and nothing fitted to measurements, ran from the clean face for up to 100 cycles. Residues can go on building up for thousands, so even a growth that isn't marked as still changing may later fall, or stop. By-products never return, one with a metal, Si or B but no C or H leaves no faster than its vapour pressure in that functional allows (where it isn't also a reactant, and the calculated solids and 100 Pa of O2 can make it up; RPBE's is often many powers of ten above the others', and can give false etching), and the face keeps its structure. In a cycle, residues stay on top and block the face, and a solid that their chemical potentials favour is only noted. The precursor was also run by itself, on the steps that all its cycles on this face share, and once more with its metal's carbides, nitrides, oxides and phosphides free to grow and one atomic layer of the film within reach. Any carbon of its own can also become graphite, with no barrier, in a third such run, and in no other. In those three its own O, and its N except on a nitride, are crowded as its other fragments are. No other solid has a surface of its own, so the model can miss the growth of an oxide that ends a real window. The cycles ended sooner only where they repeated exactly, or were very slow to integrate. Any others are marked as still changing if their deposit varied by over 5% plus 0.005 atoms a nm² in the last 30, unless they swing. A swing's mean can depend on the time steps. The metal and each calculated compound of the film's two elements can grow, with no barrier to nucleation or to mixing, though a bare metal atom reaches a compound only through its pure solid, and one atomic layer of the earlier film can react in each cycle, or in the whole of a reactant's run by itself. Many windows rest on that depth. Bare foreign adatoms that are under 1e-20 a site name no solid, unless the face also holds islands of them, or bare carbon chains.", "crowding": "A fragment's binding weakens as in DFT's layers of it, or of one with the same two or more atoms other than H, and steeply beyond the densest, which a small cell can make too sharp for a large ligand. Any other, and NH3, is raised by the layer's spreading pressure times its van der Waals footprint, and if it's volatile by at most its binding. Any attraction in DFT's layers is left out, unless single atoms gather into islands. A gas with a calculated vapour pressure counts as volatile above 1e-4 Pa, a sharp switch that can itself start or stop the growth. Only this cycle's own layers lend their curves, so another cycle on this face may crowd the same fragment differently. A molecule that may lie on top of the layer takes almost no room, so one that evaporates slowly can pile up past a layer. A metal complex's saddle is raised as its reactants are, and any other by the mean of its two sides. There are no hydrogen bonds between unlike species, so NH3 and H2O are hindered too much. In 5678 of our rev-vdW-DF2 calculations of a fragment or a saddle in a layer of another, made after this rule was chosen, the mean rise was 0.52 eV, and 0.80 eV by this rule, whose mean error was 0.50 eV (77% of the rises' mean size). 40% of those layers were of O, CO, Cl or F, and 75% on pure metals. A full layer can jam, since a step's products need their whole size in it, which can give a false lack of growth. Growth can be very sensitive to those sizes: making one residue 7% smaller cut one cycle's a hundredfold, and giving fragments that differ only in H their own sizes, in place of one, moved some onsets by over 200 K, in several functionals alike. The model also assumes that H crowds only H, that bare metal atoms crowd only each other, that a co-reactant's own O, N, halogen, Si, B, Al or Zn species crowd only each other (but for O beside a halide or oxide precursor), and that all the rest crowd each other. In DFT's layers those groups do crowd each other. The assumption stands in for a real layer's defects and for reactions on top of it, so the groups' amounts can add up to more than a real face holds. One further run has a single group. Where a layer was calculated in two cells, and its lone fragment binds more strongly in the wider one than in the narrower, that gain is left out, as is any smaller repulsion."}, "checks_against_measurements": ["This model missed our pass mark against published processes (70% of each outcome right, and temperatures within 50 K, better than guessing their median and 75% in order). So did an earlier version, whose cases guided its changes. It ran at its own doses, on flat faces, and is fitted to no case, but wasn't built blind to any. Growth counted, self-limited or not, at any temperature that the paper tried, unless one foreign solid stayed favoured. The figures are rev-vdW-DF2's. Its new cases are too few for a pass. Of 6 processes that grew the metal, it grew it in 3, but all of those are just old cases with one more dose. In 6 that grew an oxide or a nitride, it grew no metal, but nothing else either. For 7 precursors, its temperatures of decomposition were a mean 219 K from the published ones (42% of the absolute temperature; +162 K with its sign), or 120 K (23%; +40 K) if their carbon can become graphite, against 85 K for guessing their median. Many of the published ones are only upper bounds, and one is disputed. On the old cases, which are no test of the changes, it grew the metal in 19 of the 24 that did (RPBE in 4, and rev-vdW-DF2 in 2 if every adsorbate crowds every other), and wrongly in 3 of the 11 that didn't. It was off by 78 K (16%; +58 K) in 18 lowest reported temperatures of growth, against 47 K for guessing, and by 267 K (50%; +255 K) in 8 of decomposition, or 126 K (24%; +37 K) with graphite, against 86 K. Temperatures outside 50 to 650 °C count as those ends, and without graphite 9 of the 15 precursors didn't decompose below 650 °C. Most of the processes that grew the metal burn the ligands of Ru, Rh or Ir, and none confirms the model's growth from a chloride, or of a silicide or an aluminide.", "Against the tabulated enthalpies of 26 whole reactions of 12 precursors (halides, carbonyls and RuO₄), for each molecule of precursor, the mean absolute error was 1.57 eV (47% of the mean size) in rev-vdW-DF2, 1.59 (47%) in r²SCAN+rVV10, 1.94 (57%) in optB88-vdW and 1.76 (52%) in RPBE. Every one was too far uphill in every method, so the methods' spread doesn't show this error. VASP repeated three of them in all but RPBE, and was a further 0.05 to 0.36 eV uphill (2% to 13% of the error). In rev-vdW-DF2, 93 differences between them of over 0.3 eV (5.1 on average) were 15% off, and 95% had the right sign. So rev-vdW-DF2 missed our pass mark (0.5 eV and 15%). For 3 that burn two precursors' ligands, the mean absolute error was 5.53 eV (8.9% of the mean size) in rev-vdW-DF2, 4.46 (7.1%) in r²SCAN+rVV10, 5.67 (9.1%) in optB88-vdW and 4.88 (7.8%) in RPBE. So rev-vdW-DF2 missed our pass mark (the same).", "Against 15 barriers of small molecules on Ru, Rh, Ir and NiAl, derived from measurements (three are those of functionals that match molecular beams, one of them RPBE), the mean absolute error was 0.41 eV (46% of the mean size) in rev-vdW-DF2, 0.50 (55%) in r²SCAN+rVV10, 0.35 (39%) in optB88-vdW and 0.16 (18%) in RPBE. On average rev-vdW-DF2 put the 7 from the gas 0.56 eV (77%) too low, the 5 splittings on the surface 0.29 eV (31%) too low and the 3 recombinations 0.28 eV (22%) too high. In rev-vdW-DF2, 29 differences between them of over 0.2 eV (0.87 on average) were 58% off, and 86% had the right sign. So rev-vdW-DF2 missed our pass mark (0.2 eV and 25%, with differences under 50% off and 85% right in sign). RPBE met it. Trends between faces are barely tested. No measured case had a halogen, a precursor or a large ligand, or was on Mo or a silicide.", "Against 9 binding energies of H, O and small molecules on Ru, Rh and Ir, derived from measurements, the mean absolute error was 0.33 eV (29% of the mean size) in rev-vdW-DF2, 0.49 (43%) in r²SCAN+rVV10, 0.33 (29%) in optB88-vdW and 0.29 (25%) in RPBE. In rev-vdW-DF2, all of them were too strong. RPBE's error is mostly that of NH₃ and two alkanes, which it binds too weakly or not at all. In rev-vdW-DF2, 7 differences between them of over 0.2 eV (0.61 on average) were 25% off, and 100% had the right sign. So rev-vdW-DF2 missed our pass mark (0.2 eV and 25%, with differences under 50% off and 85% right in sign). Trends between faces are barely tested. No measured case had a halogen, a precursor or a large ligand, or was on Mo or a compound."], "this_network": {"fragments": 52, "steps": {"with a saddle": 64, "with no saddle on their lowest proposed path": 2, "with an estimated top": 2}, "layers": 11}, "how_steps_are_given": "Each functional's list is the reaction energy and the barrier (electronic, in eV), and log10 of the rate constant per second at 200, 300 and 400 °C. All are for the bare face, and count from reactants that lie apart, so crowding changes them. A rate is the constant times each reactant's coverage, and a landing's is for one site at its dose's pressure. The bonds and the prefactor are rev-vdW-DF2's, and the prefactor goes with the electronic barrier at 300 °C. The lists of fastest steps rank only scissions, chosen transfers and desorption, and not additions or most other reverse steps, which may be faster.", "cycle": {"simulation": "rev-vdW-DF2's at 400 °C", "outcome": "no growth of CoAl, with solid C favoured", "route": "A closed route for one unit of film, which doesn't run at any useful rate. It's pieced together from the commonest steps in any of that simulation's cycles, with a preference for taking up a co-reactant and for ordinary by-products.", "net": {"reaction": "CoCp2(g) + 3 Al(C2H5)3(g) → CoAl(s) + 2 AlCp(g) + 6 C2H4(g) + 3 C2H6(g) + 3/2 H2(g)", "electronic energy, and free energy at 200, 300 and 400 °C with each gas at 1 bar, in eV": {"rev-vdW-DF2": [2.91, -2.78, -3.84, -4.87], "r²SCAN+rVV10": [4.08, -1.61, -2.67, -3.7], "optB88-vdW": [3.04, -2.64, -3.7, -4.74], "RPBE": [1.92, -3.77, -4.83, -5.86]}, "agreement": "The functionals agree on the sign at 300 °C, where they differ by up to 2.16 eV, or 57% of its mean size.", "by_other_methods": {"about": "Enthalpy at 298 K, partly from measurement. The gases and the solid's free atoms are in each method, in Gaussians, with rev-vdW-DF2's vibrations. The atoms condense by their elements' measured enthalpies of sublimation (CRC Handbook, 2000), and a compound forms from its elements in rev-vdW-DF2. It has no spin–orbit coupling, whose lowering of a heavy atom would put deposition further downhill. No rate or simulation uses it. Against the tabulated enthalpies of 12 reductions of gaseous halides and oxides by H₂, the mean absolute error was 0.46 eV (20% of the mean size) in ωB97M-V, 0.55 (23%) in ωB97M(2) and 0.35 (15%) in CCSD(T). So ωB97M-V missed our pass mark (0.5 eV and 15%). On the 26 reactions by which the slabs' methods were checked, the mean absolute error was 0.72 eV (21% of the mean size) in ωB97M-V, 0.85 (25%) in ωB97M(2) and 0.32 (9.4%) in CCSD(T). On the 3 that burn ligands, the mean absolute error was 1.68 eV (2.7% of the mean size) in ωB97M-V, 1.68 (2.7%) in ωB97M(2) and 0.32 (2.1%) in CCSD(T) (on the 1 that gave a value). No scored case had Rh or Ir. The double hybrid ωB97M(2) can break down on Ni and Co complexes: it gives 4.0 eV for Ni(CO)4 → Ni + 4 CO, over twice CCSD(T)'s 1.9. No scored case had Co.", "enthalpy_at_25_°C_eV": {"ωB97M-V": 2.28, "ωB97M(2)": 3.92}}}, "doses": [{"dose": "CoCp2", "sum": "2 CoAl(s) + CoCp2(g) → 3 Co(s) + 2 Al(Cp)*", "steps": [{"step": "CoCp2(g) → CoCp2*", "rev-vdW-DF2": [-1.34, 0.0, 3.8, 3.7, 3.7], "r²SCAN+rVV10": [-1.46, 0.0, 3.8, 3.7, 3.7], "optB88-vdW": [-1.2, 0.0, 3.8, 3.7, 3.7], "RPBE": [0.12, 0.12, -3.1, -2.8, -2.6]}, {"step": "CoCp2* → Co(cyclo[CCHCHCHCH])(Cp)* + H*", "rev-vdW-DF2": [-1.8, 0.08, 12.8, 13.0, 13.0], "r²SCAN+rVV10": [-1.74, 0.14, 12.2, 12.4, 12.6], "optB88-vdW": [-1.78, 0.09, 12.7, 12.9, 13.0], "RPBE": [-1.45, 0.1, 12.6, 12.8, 12.9], "bonds_at_the_saddle": "C–H 1.48 Å", "log10_prefactor": 13.7}, {"step": "Co(cyclo[CCHCHCHCH])(Cp)* → Co(Cp)* + cyclo[CCHCHCHCH]*", "rev-vdW-DF2": [0.49, 0.9, 4.0, 5.6, 6.8], "r²SCAN+rVV10": [0.59, 0.95, 3.4, 5.2, 6.4], "optB88-vdW": [0.41, 0.83, 4.7, 6.3, 7.3], "RPBE": [0.37, 0.97, 3.2, 5.0, 6.2], "bonds_at_the_saddle": "Co–C 2.82 Å", "log10_prefactor": 13.5}, {"step": "Co(Cp)* → Co* + (Cp)*", "note": "Its top is the highest of several saddles.", "rev-vdW-DF2": [0.71, 1.34, -1.1, 1.3, 2.9], "r²SCAN+rVV10": [-2.6, 0.0, 1.8], "optB88-vdW": [0.83, 1.39, -1.6, 0.9, 2.6], "RPBE": [1.63, -4.1, -1.2, 0.8], "bonds_at_the_saddle": "Co–C 2.05 Å", "log10_prefactor": 13.1}, {"step": "cyclo[CCHCHCHCH]* + H* → (Cp)*", "rev-vdW-DF2": [-0.2, 0.58, 6.9, 8.0, 8.8], "r²SCAN+rVV10": [-0.3, 0.56, 7.0, 8.1, 8.9], "optB88-vdW": [-0.15, 0.6, 6.7, 7.8, 8.6], "RPBE": [-0.2, 0.46, 8.2, 9.0, 9.7], "bonds_at_the_saddle": "C–H 1.69 Å", "log10_prefactor": 13.1}, {"step": "Co* → Co(s)", "note": "r²SCAN+rVV10's energy is left out, since the adatom's borrowed change with spin wouldn't cancel against the solid's own. That functional's simulation still uses it.", "reaction_energy_eV": {"rev-vdW-DF2": -0.96, "optB88-vdW": -0.91, "RPBE": -0.7}}, {"step": "CoAl(s) → Co(s) + Al*", "times": "2", "reaction_energy_eV": {"rev-vdW-DF2": 0.65, "r²SCAN+rVV10": 0.53, "optB88-vdW": 0.62, "RPBE": 0.77}}, {"step": "Al* + (Cp)* → Al(Cp)*", "times": "2", "rev-vdW-DF2": [-0.36, 0.61, 7.0, 8.1, 8.9], "r²SCAN+rVV10": [-0.35, 0.75, 5.6, 7.0, 7.9], "optB88-vdW": [-0.53, 0.49, 8.3, 9.2, 9.8], "RPBE": [-1.15, 0.39, 9.3, 10.1, 10.6], "bonds_at_the_saddle": "Al–C 2.56 Å", "log10_prefactor": 13.5}]}, {"dose": "Al(C2H5)3", "sum": "3 Co(s) + 3 Al(C2H5)3(g) + 2 Al(Cp)* → 3 CoAl(s) + 2 AlCp(g) + 6 C2H4(g) + 3 C2H6(g) + 3/2 H2(g)", "steps": [{"step": "Al(C2H5)3(g) → Al(C2H5)3*", "times": "3", "rev-vdW-DF2": [-1.7, 0.0, 4.9, 4.8, 4.8], "r²SCAN+rVV10": [-1.89, 0.0, 4.9, 4.8, 4.8], "optB88-vdW": [-1.68, 0.0, 4.9, 4.8, 4.8], "RPBE": [-0.24, 0.0, 1.4, 1.2, 1.0]}, {"step": "Al(C2H5)3* → Al(C2H5)2* + C2H5*", "times": "3", "note": "Its lowest proposed path had no saddle. Any further barrier is the height of a pose on that path over the lowest one.", "rev-vdW-DF2": [-0.58, 0.0, 13.0, 12.8, 12.7], "r²SCAN+rVV10": [-0.84, 0.0, 13.0, 13.1, 13.1], "optB88-vdW": [-0.42, 0.05, 12.5, 12.4, 12.4], "RPBE": [-0.45, 0.28, 10.0, 10.4, 10.7], "log10_prefactor": 12.8}, {"step": "Al(Cp)* → AlCp(g)", "times": "2", "rev-vdW-DF2": [3.0, 3.0, -14.8, -9.4, -5.7], "r²SCAN+rVV10": [3.49, 3.49, -20.1, -13.8, -9.4], "optB88-vdW": [2.94, 2.94, -14.2, -8.9, -5.3], "RPBE": [2.31, 2.31, -7.5, -3.4, -0.5], "log10_prefactor": 17.0}, {"step": "Al(C2H5)2* → Al(C2H5)* + C2H5*", "times": "3", "rev-vdW-DF2": [-0.44, 0.01, 12.4, 12.4, 12.4], "r²SCAN+rVV10": [-0.52, 0.02, 12.3, 12.3, 12.3], "optB88-vdW": [-0.36, 0.02, 12.3, 12.3, 12.4], "RPBE": [-0.45, 0.03, 12.2, 12.2, 12.3], "bonds_at_the_saddle": "Al–C 2.40 Å", "log10_prefactor": 12.5}, {"step": "C2H5* → C2H4* + H*", "times": "6", "rev-vdW-DF2": [-0.72, 0.17, 11.3, 11.5, 11.6], "r²SCAN+rVV10": [-0.82, 0.14, 11.6, 11.7, 11.8], "optB88-vdW": [-0.62, 0.28, 10.2, 10.5, 10.8], "RPBE": [-0.54, 0.32, 9.7, 10.1, 10.4], "bonds_at_the_saddle": "C–H 1.44 Å", "log10_prefactor": 13.0}, {"step": "Al(C2H5)* + H* → Al* + C2H6*", "times": "3", "rev-vdW-DF2": [0.86, 1.88, -7.2, -3.7, -1.3], "r²SCAN+rVV10": [1.03, 1.95, -8.0, -4.4, -1.8], "optB88-vdW": [0.8, 1.92, -7.6, -4.0, -1.5], "RPBE": [0.89, 2.03, -8.8, -5.0, -2.3], "bonds_at_the_saddle": "Al–C 2.18 Å, C–H 1.46 Å", "log10_prefactor": 12.8}, {"step": "C2H4* → C2H4(g)", "times": "6", "rev-vdW-DF2": [1.4, 1.4, 2.4, 5.0, 6.7], "r²SCAN+rVV10": [1.69, 1.69, -0.7, 2.4, 4.5], "optB88-vdW": [1.25, 1.25, 4.0, 6.3, 7.8], "RPBE": [0.61, 0.61, 10.8, 11.9, 12.6], "log10_prefactor": 17.2}, {"step": "C2H6* → C2H6(g)", "times": "3", "rev-vdW-DF2": [0.22, 0.22, 11.9, 12.1, 12.2], "r²SCAN+rVV10": [0.25, 0.25, 11.6, 11.9, 12.0], "optB88-vdW": [0.27, 0.27, 11.3, 11.7, 11.9], "RPBE": [-0.13, 0.0, 13.0, 13.1, 13.1], "log10_prefactor": 14.1}, {"step": "Co(s) + Al* → CoAl(s)", "times": "3", "reaction_energy_eV": {"rev-vdW-DF2": -0.65, "r²SCAN+rVV10": -0.53, "optB88-vdW": -0.62, "RPBE": -0.77}}, {"step": "2 H* → H2*, with no saddle by assumption", "times": "3/2", "note": "Many starts of H2* fell apart as they relaxed on the learned potential PET-MAD, so the simulation lets it split and rejoin with no saddle, beside any path that has one. DFT didn't test that.", "reaction_energy_eV": {"rev-vdW-DF2": 1.43, "r²SCAN+rVV10": 1.67, "optB88-vdW": 1.3, "RPBE": 1.2}}, {"step": "H2* → H2(g)", "times": "3/2", "rev-vdW-DF2": [0.04, 0.04, 11.6, 11.5, 11.4], "r²SCAN+rVV10": [0.04, 0.04, 11.7, 11.6, 11.5], "optB88-vdW": [0.05, 0.05, 11.5, 11.4, 11.3], "RPBE": [0.0, 0.0, 12.1, 11.9, 11.8], "log10_prefactor": 11.9}]}]}, "competing_reactions": {"fastest_steps_of_each_reactant_and_ligand": {"CoCp2*": [{"step": "CoCp2* → Co(cyclo[CCHCHCHCH])(Cp)* + H*", "values": "as above"}, {"step": "CoCp2* → CoCp2(g)", "rev-vdW-DF2": [1.34, 1.34, 4.3, 6.8, 8.5], "r²SCAN+rVV10": [1.46, 1.46, 3.1, 5.8, 7.6], "optB88-vdW": [1.2, 1.2, 5.8, 8.0, 9.6], "RPBE": [-0.12, 0.0, 13.0, 13.1, 13.1], "log10_prefactor": 18.6}, {"step": "CoCp2* → Co(Cp)* + (Cp)*", "note": "Its top is the highest of several saddles.", "rev-vdW-DF2": [-1.5, 0.89, 2.9, 4.6, 5.7], "r²SCAN+rVV10": [-1.45, 0.97, 2.1, 3.9, 5.2], "optB88-vdW": [-1.52, 0.9, 2.9, 4.5, 5.7], "RPBE": [-1.29, 0.89, 3.0, 4.6, 5.8], "bonds_at_the_saddle": "Co–C 2.02 Å", "log10_prefactor": 12.4}], "Al(C2H5)3*": [{"step": "Al(C2H5)3* → Al(C2H5)2* + C2H5*", "values": "as above"}, {"step": "Al(C2H5)3* → Al(C2H5)3(g)", "rev-vdW-DF2": [1.7, 1.7, 1.0, 4.0, 6.1], "r²SCAN+rVV10": [1.89, 1.89, -1.1, 2.3, 4.6], "optB88-vdW": [1.68, 1.68, 1.2, 4.2, 6.2], "RPBE": [0.24, 0.24, 13.0, 13.1, 13.1], "log10_prefactor": 18.9}], "(Cp)*": [{"step": "(Cp)* → cyclo[CCHCHCHCH]* + H*", "rev-vdW-DF2": [0.2, 0.78, 6.6, 7.9, 8.8], "r²SCAN+rVV10": [0.3, 0.87, 5.7, 7.1, 8.1], "optB88-vdW": [0.15, 0.74, 7.0, 8.2, 9.1], "RPBE": [0.2, 0.66, 7.9, 8.9, 9.7], "bonds_at_the_saddle": "C–H 1.69 Å", "log10_prefactor": 14.7}], "C2H5*": [{"step": "C2H5* → C2H4* + H*", "values": "as above"}, {"step": "C2H5* → CH3CH* + H*", "rev-vdW-DF2": [-0.45, 0.26, 11.0, 11.4, 11.6], "r²SCAN+rVV10": [-0.55, 0.31, 10.5, 11.0, 11.3], "optB88-vdW": [-0.34, 0.3, 10.6, 11.0, 11.3], "RPBE": [-0.37, 0.3, 10.7, 11.1, 11.4], "bonds_at_the_saddle": "C–H 1.65 Å", "log10_prefactor": 13.7}, {"step": "C2H5* → CH2* + CH3*", "rev-vdW-DF2": [0.01, 1.11, 1.3, 3.4, 4.8], "r²SCAN+rVV10": [-0.18, 1.2, 0.4, 2.6, 4.1], "optB88-vdW": [0.13, 1.13, 1.1, 3.2, 4.6], "RPBE": [0.19, 1.2, 0.4, 2.6, 4.1], "bonds_at_the_saddle": "C–C 2.01 Å", "log10_prefactor": 13.1}]}, "the_precursor_alone": {"about": "One dose and purge of the precursor on the clean face at 400 °C, in rev-vdW-DF2's simulation.", "gases_given_off_less_taken_up_per_nm2": {"H2(g)": 6.6, "CoCp2(g)": -2.2}, "left_on_each_nm2": {"CCHCHCC*": 4.3, "Co*": 0.29, "CCC*": 0.073}, "one_of_its_routes": "CoCp2(g) → Co(s) + 2 CCHCHCC* + 3 H2(g)", "steps": [{"step": "CoCp2(g) → CoCp2*", "values": "as above"}, {"step": "CoCp2* → Co(cyclo[CCHCHCHCH])(Cp)* + H*", "values": "as above"}, {"step": "Co(cyclo[CCHCHCHCH])(Cp)* → Co(Cp)* + cyclo[CCHCHCHCH]*", "values": "as above"}, {"step": "Co(Cp)* → Co(cyclo[CCHCHCHCH])* + H*", "rev-vdW-DF2": [0.32, 1.04, 2.7, 4.3, 5.5], "r²SCAN+rVV10": [0.18, 1.01, 3.0, 4.6, 5.7], "optB88-vdW": [0.46, 1.2, 0.9, 2.9, 4.3], "RPBE": [0.63, 1.37, -0.8, 1.5, 3.0], "bonds_at_the_saddle": "C–H 1.55 Å", "log10_prefactor": 13.5}, {"step": "Co(cyclo[CCHCHCHCH])* → Co* + cyclo[CCHCHCHCH]*", "rev-vdW-DF2": [0.59, 0.78, 5.4, 6.8, 7.7], "r²SCAN+rVV10": [1.8, 3.8, 5.2], "optB88-vdW": [0.52, 0.71, 6.2, 7.4, 8.3], "RPBE": [0.69, 0.83, 4.8, 6.3, 7.4], "bonds_at_the_saddle": "Co–C 2.81 Å", "log10_prefactor": 13.6}, {"step": "cyclo[CCHCHCHCH]* → cyclo[CCCHCHCH]* + H*", "times": "2", "rev-vdW-DF2": [-0.44, 0.43, 9.9, 10.5, 10.9], "r²SCAN+rVV10": [-0.65, 0.28, 11.4, 11.8, 12.0], "optB88-vdW": [-0.42, 0.46, 9.5, 10.2, 10.7], "RPBE": [-0.54, 0.31, 11.1, 11.5, 11.8], "bonds_at_the_saddle": "C–H 1.50 Å", "log10_prefactor": 14.3}, {"step": "cyclo[CCCHCHCH]* → CCHCHCHC*", "times": "2", "rev-vdW-DF2": [-1.17, 0.49, 8.0, 8.8, 9.5], "r²SCAN+rVV10": [-1.2, 0.56, 7.2, 8.2, 8.9], "optB88-vdW": [0.48, 8.1, 8.9, 9.5], "RPBE": [-1.21, 0.55, 7.4, 8.3, 9.0], "bonds_at_the_saddle": "C–C 2.10 Å", "log10_prefactor": 13.2}, {"step": "CCHCHCHC* → CCHCHCC* + H*", "times": "2", "rev-vdW-DF2": [0.36, 1.83, -4.7, -1.6, 0.6], "r²SCAN+rVV10": [0.25, 1.78, -4.2, -1.1, 1.0], "optB88-vdW": [0.44, 1.93, -5.7, -2.4, -0.1], "RPBE": [0.56, 2.08, -7.3, -3.7, -1.2], "bonds_at_the_saddle": "C–H 1.55 Å", "log10_prefactor": 14.5}, {"step": "2 H* → H2*, with no saddle by assumption", "times": "3", "values": "as above"}, {"step": "H2* → H2(g)", "times": "3", "values": "as above"}, {"step": "Co* → Co(s)", "values": "as above"}]}, "by_thermodynamics": {"about": "Each reactant's most favourable overall reaction by itself or with the film, whatever its rate, among the calculated solids and this network's gases, by rev-vdW-DF2's free energy at 300 °C.", "CoCp2": {"reaction": "CoCp2(g) → Co(s) + 15/2 C(s) + 5/2 CH4(g)", "electronic energy, and free energy at 200, 300 and 400 °C with each gas at 1 bar, in eV": {"rev-vdW-DF2": [-4.98, -5.65, -5.78, -5.89], "r²SCAN+rVV10": [-5.1, -5.76, -5.89, -6.0], "optB88-vdW": [-5.12, -5.78, -5.91, -6.03], "RPBE": [-3.95, -4.61, -4.74, -4.86]}, "agreement": "The functionals agree on the sign at 300 °C, where they differ by up to 1.17 eV, or 21% of its mean size."}, "Al(C2H5)3": {"reaction": "Al(C2H5)3(g) → 1/4 Al4C3(s) + 3/2 C(s) + 15/4 CH4(g)", "electronic energy, and free energy at 200, 300 and 400 °C with each gas at 1 bar, in eV": {"rev-vdW-DF2": [-2.5, -4.0, -4.27, -4.53], "r²SCAN+rVV10": [-2.67, -4.17, -4.44, -4.7], "optB88-vdW": [-2.47, -3.97, -4.24, -4.5], "RPBE": [-2.22, -3.72, -3.99, -4.25]}, "agreement": "The functionals agree on the sign at 300 °C, where they differ by up to 0.45 eV, or 11% of its mean size."}}, "decomposition_in_the_gas": {"method": "Single points in Gaussian bases in our DFT code, on PBE0-D3(BJ) structures, for the single steps that a search with the learned potential OrbMol-v2 found likeliest. Saddles have transition-state theory's rates, and bonds that break without one a ceiling, from rejoining at every collision. The rates are for 10 Pa of the vapour in 100 Pa of N2, and are forward ones alone, so less is lost where the products rejoin. Surfaces, chains and routes of several steps aren't counted, and can be far faster. Against 5 measured rates of silanes' and aluminium alkyls' eliminations at high pressure, the rates were off by a mean factor of 18.1 in ωB97M-V, 19.8 in PBE0-D3(BJ) and 86.0 in r²SCAN-D4. As free-energy barriers, in ωB97M-V, 8 differences between them of over 0.2 eV (0.68 on average) were 29% off, and 100% had the right sign. So ωB97M-V missed our pass mark (tenfold, with differences under 50% off and 85% right in sign). No transition metal's rate was checked, nor the slowing at low pressure. These rates aren't in the simulation.", "CoCp2": {"fastest_at_400_°C": "CoCp2 → CoCp + Cp", "doubts": ["Some of these results are doubtful; see the notes after them."], "log10 of a ceiling on the calculated channels' forward rate per second at 200, 300 and 400 °C": {"ωB97M-V": [-18.3, -11.6, -6.9], "PBE0-D3(BJ)": [-18.1, -11.4, -6.7], "r²SCAN-D4": [-22.8, -15.3, -10.0], "ωB97M(2)": [-30.3, -21.5, -15.3], "CCSD(T)": [-26.1, -18.1, -12.4]}, "notes_on_the_results": {"doubts": ["ωB97M-V's energy of CoCp2 → CoCp + Cp is 71 kJ/mol below CCSD(T)'s 435 (both electronic), so the main value is unsure.", "The energy of CoCp2 → CoCp + Cp by ωB97M(2) lies 68 kJ/mol outside the other functionals' 361 to 404 (all electronic). Either side may be wrong."]}}, "Al(C2H5)3": {"fastest_at_400_°C": "Al(C2H5)3 → AlH(C2H5)2 + C2H4", "log10 of the calculated channels' forward rate per second at 200, 300 and 400 °C": {"ωB97M-V": [-1.5, 1.0, 2.8], "PBE0-D3(BJ)": [-0.8, 1.6, 3.3], "r²SCAN-D4": [0.5, 2.6, 4.2], "ωB97M(2)": [-2.0, 0.6, 2.4], "CCSD(T)": [-1.8, 0.8, 2.6]}}}}, "simulated_growth": {"about": "Simulated every 25 °C. Growth is the metal's atoms a nm² in the last cycle, and counts from 0.15. It's unlimited, as in chemical vapour deposition, if it's over 30 or if a dose of the precursor by itself still deposits over a quarter as much after 200 to 1,900 s of it, on the shared steps, which lack any traps or routes that this cycle's add. That deposit may then still be changing, by tenfold or more. What one reactant deposits otherwise is named at about that share, and etching is a net loss of the metal. Such rates assume an endless supply of gas. Self-limited growth needn't be saturated, since the cycle may clear the residues that stop a reactant by itself. A window is where growth is self-limited, the metal's share of the deposit is within 9 at.% of the film's, the precursor doesn't go on depositing with its residues, and no foreign solid is named. One is named only if it's favoured at the end of every dose (in unlimited growth, of the precursor's), among the elements and the incomplete set of compounds, nearly all binary, that were calculated. The face also has to hold over one atom a nm² of each of its foreign elements, even if only in whole ligands, so a solid may be favoured within a window too. Of several, the one that gains most for each of its atoms is named, though another may be more stable. All four functionals put every checked deposition from a halide, a carbonyl or RuO4 too far uphill, by about half of its enthalpy's mean size, so a lack of growth, or etching, may be false even where they agree.", "doubt": "The precursor's carbon has no sink in the model's main runs, so any that stays shuts the face, and limits the growth by assumption. A lack of deposition by the precursor alone, or a window's upper end, is therefore no sign that it's stable. In the other limit, if its carbon can also become graphite with no barrier, which may be too easy, the precursor alone first goes on depositing at 325 °C in rev-vdW-DF2. Only bare C atoms and chains become graphite, so any other fragments can jam the face, and delay that by over 100 K.", "rev-vdW-DF2": {"outcomes": {"50 to 650 °C": "no growth of CoAl, with solid C favoured"}, "°C": [100, 150, 200, 250, 300, 350, 400], "Co in a cycle": [0, 0, 0, 0, 0, 0, 0], "Al in a cycle": [0, 0, 0.0056, 0, 0, 0, 0], "Co from the precursor alone, with no sink for its carbon": [0.016, 0, 0, 0, 0, 0, 0], "Co from the precursor alone, if its residues can form solids, and its carbon graphite, with no barrier": [0.016, 0, 0, 0, 0.027, 1.4, 2.4], "still_changing_in_the_last_cycle": "225 °C", "C left in broken ligands by its first dose": [10, 20, 22, 22, 22, 22, 22], "at_400_°C_where_the_cycles_give_no_growth": {"left_on_each_nm2": {"CCHCHCC*": 4.3, "Al(C2H5)*": 2.5, "Co*": 0.28, "CCHCC*": 0.051}, "most_limiting_step": "The face is still slowly filling with C, of which the doses remove less than they bring."}}, "r²SCAN+rVV10": {"outcomes": {"50 to 475 °C": "no growth of CoAl, with solid C favoured", "500 to 650 °C": "no growth of CoAl, with solid C favoured; the co-reactant by itself, from the clean face, goes on depositing its own metal"}, "°C": [100, 150, 200, 250, 300, 350, 400], "Co in a cycle": [0, 0, 0, 0, 0, 0, 0], "Al in a cycle": [0, 0, 0, 0, 0, 0, 0], "Co from the precursor alone, with no sink for its carbon": [0, 0, 0, 0, 0, 0], "Co from the precursor alone, if its residues can form solids, and its carbon graphite, with no barrier": [0, 0, 0.61, 2.8, 26], "C left in broken ligands by its first dose": [9.6, 20, 22, 22, 22, 22], "at_400_°C_where_the_cycles_give_no_growth": {"left_on_each_nm2": {"Al(C2H5)*": 4.7, "CCHCHCC*": 4.0, "CCC*": 0.24, "CCHCC*": 0.19}}}, "optB88-vdW": {"outcomes": {"50 to 650 °C": "no growth of CoAl, with solid C favoured"}, "°C": [100, 150, 200, 250, 300, 350, 400], "Co in a cycle": [0, 0, 0, 0, 0, 0, 0], "Al in a cycle": [0, 0.0055, 0, 0, 0, 0, 0], "Co from the precursor alone, with no sink for its carbon": [0.011, 0, 0, 0, 0, 0, 0], "Co from the precursor alone, if its residues can form solids, and its carbon graphite, with no barrier": [0.011, 0, 0, 0, 0, 0.26, 2.2], "C left in broken ligands by its first dose": [9.6, 19, 22, 22, 22, 22, 22], "at_400_°C_where_the_cycles_give_no_growth": {"left_on_each_nm2": {"Al(C2H5)*": 4.5, "CCHCHCC*": 4.4, "Co*": 0.34}, "most_limiting_step": "The face is still slowly filling with C, of which the doses remove less than they bring."}}, "RPBE": {"outcomes": {"50 to 650 °C": "no growth of CoAl, with solid C favoured"}, "°C": [100, 150, 200, 250, 300, 350, 400], "Co in a cycle": [0, 0, 0, 0, 0, 0, 0], "Al in a cycle": [0, 0, 0, 0, 0, 0, 0], "Co from the precursor alone, with no sink for its carbon": [0, 0, 0, 0, 0, 0, 0], "Co from the precursor alone, if its residues can form solids, and its carbon graphite, with no barrier": [0, 0, 0, 0, 0, 0, 0.017], "C left in broken ligands by its first dose": [0.013, 0.024, 0.058, 0.11, 0.15, 0.2, 0.27], "at_400_°C_where_the_cycles_give_no_growth": {"left_on_each_nm2": {"CCHCC*": 2.8, "Al*": 2.5, "CCC*": 2.1, "Al(C2H5)*": 1.2}}}, "rev-vdW-DF2, if every adsorbate crowds every other": {"50 to 650 °C": "no growth of CoAl, with solid C favoured"}}, "one_simulated_cycle": {"about": "Cycle 100 of rev-vdW-DF2's simulation at 400 °C, on each nm². Only the largest amounts are given.", "doses": [{"dose": "CoCp2", "gases_given_off_less_taken_up": {}, "left_after_its_purge": {"CCHCHCC*": 4.3, "Al(C2H5)*": 2.5, "Co*": 0.28, "CCHCC*": 0.051}, "change_in_solids": {}}, {"dose": "Al(C2H5)3", "gases_given_off_less_taken_up": {}, "left_after_its_purge": {"CCHCHCC*": 4.3, "Al(C2H5)*": 2.5, "Co*": 0.28, "CCHCC*": 0.051}, "change_in_solids": {}}], "atoms_still_piling_up_in_each_cycle": {"H": 0.007}}, "simulated_window_up_to_400_°C": {"rev-vdW-DF2": "none", "r²SCAN+rVV10": "none", "optB88-vdW": "none", "RPBE": "none", "agreement": "No functional has one.", "rev-vdW-DF2, if every adsorbate crowds every other": "none"}}